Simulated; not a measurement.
{"title": "Sb (second layer) + Si (top layer) → Sb (top layer) + Si (second layer), on Si(001)-2×1", "sort": "direct exchange between the top two layers", "process": "epitaxy on Si from the vapour, or its doping, pretreatment or contamination", "equation": "Sb (second layer) + Si (top layer) → Sb (top layer) + Si (second layer)", "surface": "Si(001)-2×1: rows of dimers, eight to a cell. It is clean.", "series": [{"series": "direct exchange between the top two layers, as the dopant changes (crystal: Si; face: (001)-2×1; cover: none)", "what_changes": "the dopant", "here": "Sb"}, {"series": "direct exchange between the top two layers, as the crystal changes (dopant: Sb; face: (001)-2×1; cover: none)", "what_changes": "the crystal", "here": "Si"}, {"series": "direct exchange between the top two layers, as the strain changes (dopant: Sb; crystal: Si; face: (001)-2×1; cover: none)", "what_changes": "the strain", "here": "none"}, {"series": "direct exchange between the top two layers, as the top layers change (dopant: Sb; crystal: Si; face: (001)-2×1; cover: none)", "what_changes": "the top layers", "here": "the crystal's own"}], "method": {"slab": "The slab has 7 atomic layers, and was built at the bulk's r²SCAN+rVV10 lattice constants. Its lowest two layers are held, as is the underside's ending of H. The top's reconstruction and cover were chosen, and weren't tested against others. For this record DFT relaxed all but the 64 held atoms of the slab's 144 (Si₁₁₁SbH₃₂), in a periodic cell of 15.37 by 15.37 Å at 90° (2.36 nm²) that is 22.5 Å high.", "dft": "Plane-wave PAW DFT in our DFT code, with a cutoff of 510 eV (around which the plane waves fade out), the single k-point (0.25, 0.25), Gaussian smearing of 0.02 eV and a dipole correction. Structures were converged on r²SCAN+rVV10's own forces, to 0.03 eV/Å unless a doubt says otherwise, by our optimiser, in which a learned potential only chooses the next point. Each energy is then a single point with a search for lower electronic states, magnetic ones included. The values in HSE06-D3(BJ), rev-vdW-DF2 and RPBE are such single points on r²SCAN+rVV10's structures, and not those methods' own minima or saddles. RPBE has no dispersion term, so can put a state that dispersion binds, as it does a large adsorbed molecule, far too high.", "search": "Paths were searched with the potential PET-MAD (PET-MAD-S 1.6, learned from r²SCAN without spin), with D3(BJ) added. It relaxed 32 chains of images to 2 given ends, and found 32 paths, repeats included. 3 of the lowest paths were then tried in DFT. The record gives one that runs downhill from the gas if there is one, and otherwise the lowest, preferring those without side reactions. Each saddle has a negative curvature in DFT, and was followed down on both sides. A lower path, or another reaction altogether, may exist.", "zero_point_terms": "They are harmonic, from the vibrations of 7 atoms at and around the reacting bonds, with all the others held. Each is for r²SCAN+rVV10's own states, and needn't suit a method whose value is between others.", "warnings": "The optimiser's points go through the program's interface for dynamics, which can warn of a trajectory's energy whenever the search jumps to an unrelated structure. A real change of electronic state at a given structure shows against its single point, and is then listed as a doubt."}, "known_errors": ["This sort of step hasn't been checked against measurements. Where 17 of our saddles' energies from the gas were set against experiments, mostly for small molecules on silicon and metals, r²SCAN+rVV10 was off by 0.38 eV on average (70% of their mean size), and too low in 16. On the same structures the error was 0.30 eV (55%) in rev-vdW-DF2, 0.28 eV (51%) in RPBE.", "In 94 random steps of this kind, a second search with two to four times the tries found a path more than 0.1 eV lower, or one with no barrier, in 6, where barriers averaged 1.0 eV. Six slower ones hadn't ended, and neither search can find a mechanism that wasn't among its routes.", "On our structures, mostly of non-metals, VASP's single points repeated 133 of r²SCAN+rVV10's barriers to 0.008 eV on average (1% of their mean size), and 159 reaction energies to 0.012 eV (1%). A finer k-mesh moved such values by under 0.01 eV on average (under 1%), and by 0.17 eV at most.", "Energies are electronic ones, extrapolated to no smearing, with no zero-point, thermal or entropy terms and no spin–orbit coupling. They hold for this slab and coverage, and the slab's size wasn't varied for this case."], "doubts": ["Some of these results are doubtful; see the notes after them."], "reacting_bonds": {"site_and_mechanism": "the two bonded atoms swap places directly, with no adatom or vacancy to help"}, "outcome": "4 saddles were found on the path.", "values": [{"quantity": "barrier", "definition": "The energy of saddle 2 less that of the surface before the step. It's the path's largest rise from a minimum to a later saddle. In HSE06-D3(BJ), another of the path's saddles or minima gives a larger value, which is the one given.", "eV": {"r²SCAN+rVV10": 0.83, "HSE06-D3(BJ)": 1.02, "rev-vdW-DF2": 0.71, "RPBE": 0.72}, "agreement": "The slab's 3 methods with dispersion span 0.31 eV, or 37% of r²SCAN+rVV10's value.", "zero_point_term_to_add_eV": {"r²SCAN+rVV10": -0.03}}, {"quantity": "reverse barrier", "definition": "The energy of saddle 2 less that of the path's end. It's the largest such rise on the way back from the path's end. In HSE06-D3(BJ), another of the path's saddles or minima gives a larger value, which is the one given.", "eV": {"r²SCAN+rVV10": 2.06, "HSE06-D3(BJ)": 2.17, "rev-vdW-DF2": 1.8, "RPBE": 1.85}, "agreement": "The slab's 3 methods with dispersion span 0.37 eV, or 18% of r²SCAN+rVV10's value.", "zero_point_term_to_add_eV": {"r²SCAN+rVV10": -0.05}}, {"quantity": "reaction energy", "definition": "The energy of the path's end less that of the surface before the step. It's negative where the step releases energy. The product is the minimum in which this path ends, and may not be the lowest.", "eV": {"r²SCAN+rVV10": -1.24, "HSE06-D3(BJ)": -1.15, "rev-vdW-DF2": -1.08, "RPBE": -1.13}, "agreement": "The slab's 3 methods with dispersion agree on the sign, and span 0.16 eV, or 13% of r²SCAN+rVV10's value. RPBE, without dispersion, has the same sign as r²SCAN+rVV10.", "zero_point_term_to_add_eV": {"r²SCAN+rVV10": 0.02}}], "rate_constants": {"about": "log₁₀ of rates in s⁻¹ over one saddle at one site, by harmonic transition-state theory. Each takes its method's energies, and r²SCAN+rVV10's quantum vibrations of the atoms that the zero-point terms cover, with those under 50 cm⁻¹ raised to that. The spread is that of the methods with dispersion. It isn't the whole error, since tunnelling, other paths, anharmonic motion and the other atoms' entropy are left out. None is given where a barrier is too low for the theory, or from a molecule that the method binds by under 3kT. They haven't been checked against measurements, and aren't rates of growth or etching.", "tables": [{"of": "From the surface before the step over saddle 2.", "rates": [{"celsius": 400, "log10_per_second": {"r²SCAN+rVV10": 7.2, "HSE06-D3(BJ)": 5.8, "rev-vdW-DF2": 8.0, "RPBE": 7.9}, "spread_in_decades": 2.2}, {"celsius": 600, "log10_per_second": {"r²SCAN+rVV10": 8.6, "HSE06-D3(BJ)": 7.5, "rev-vdW-DF2": 9.2, "RPBE": 9.2}, "spread_in_decades": 1.7}, {"celsius": 800, "log10_per_second": {"r²SCAN+rVV10": 9.5, "HSE06-D3(BJ)": 8.6, "rev-vdW-DF2": 10.0, "RPBE": 10.0}, "spread_in_decades": 1.4}, {"celsius": 1000, "log10_per_second": {"r²SCAN+rVV10": 10.1, "HSE06-D3(BJ)": 9.4, "rev-vdW-DF2": 10.5, "RPBE": 10.5}, "spread_in_decades": 1.1}]}, {"of": "Backwards from the path's end over saddle 2.", "rates": [{"celsius": 400, "log10_per_second": {"r²SCAN+rVV10": -1.7, "HSE06-D3(BJ)": -2.4, "rev-vdW-DF2": 0.3, "RPBE": -0.1}, "spread_in_decades": 2.7}, {"celsius": 600, "log10_per_second": {"r²SCAN+rVV10": 1.9, "HSE06-D3(BJ)": 1.3, "rev-vdW-DF2": 3.4, "RPBE": 3.1}, "spread_in_decades": 2.1}, {"celsius": 800, "log10_per_second": {"r²SCAN+rVV10": 4.1, "HSE06-D3(BJ)": 3.6, "rev-vdW-DF2": 5.3, "RPBE": 5.1}, "spread_in_decades": 1.7}, {"celsius": 1000, "log10_per_second": {"r²SCAN+rVV10": 5.6, "HSE06-D3(BJ)": 5.2, "rev-vdW-DF2": 6.6, "RPBE": 6.4}, "spread_in_decades": 1.4}]}]}, "notes": ["HSE06-D3(BJ)'s values are less sure, since the program warned of the surface before the step, saddle 1, saddle 2, saddle 3, saddle 4 and the path's end (dispersion reference change, gap may close)."], "states": {"about": "All of these are r²SCAN+rVV10's, unless a key names another method. An atom's number is its place in the cell, and a bonded neighbour is any atom within about 1.3 times the sum of the covalent radii, which at a saddle can be a mere contact. Energies count from the surface before the step, with any arriving gas far away. An imaginary wavenumber is from DFT's curvature along a direction that the optimiser's model gave, so its size is a lower limit. Bader's charges are left out where their basins were doubtful, and on a slab with covalent bonds between like atoms, where their signs can mislead. Löwdin's are on another scale, and are too positive by the electrons that their orbitals miss, as their mean shows. Atoms' moments are Hirshfeld's. A slab's gap and edges are those of the whole thin slab at its k-points, surface states and underside included, so they aren't the material's own. Those points omit Γ, so they can overstate even the slab's gap, and serve only to compare states. The dipole is the whole cell's, and is positive where its positive end is on top.", "in_order": [{"state": "the surface before the step", "is": "a minimum", "energy_eV": 0.0, "bonded_neighbours_Å": {"Sb23": "Si11 2.55, Si39 2.59, Si38 2.60, Si7 2.64", "Si11": "Si27 2.30, Si12 2.32, Sb23 2.55"}, "loewdin_charges_e": {"Sb23": 0.32, "Si11": 0.17, "mean of all atoms": 0.04}, "moments_muB": {"cell": 1.0, "Si8": 0.24, "Si11": 0.13}, "gap_eV": {"r²SCAN+rVV10": 0.2, "HSE06-D3(BJ)": 0.33}, "band_edges_from_the_vacuum_eV": {"r²SCAN+rVV10": {"highest_filled": -4.92, "lowest_empty": -4.72}, "HSE06-D3(BJ)": {"highest_filled": -4.86, "lowest_empty": -4.54}}, "dipole_e_Å": -0.36}, {"state": "the path's start", "is": "a minimum", "energy_eV": 0.0}, {"state": "saddle 1", "is": "a saddle", "energy_eV": 0.62, "imaginary_wavenumber_per_cm": 161, "bonded_neighbours_Å": {"Sb23": "Si11 2.53, Si7 2.59, Si38 2.63, Si39 3.14", "Si11": "Si27 2.35, Si12 2.36, Si39 2.61, Sb23 2.53"}, "loewdin_charges_e": {"Sb23": 0.25, "Si11": 0.13, "mean of all atoms": 0.04}, "moments_muB": {"cell": -1.0, "Sb23": -0.25, "Si11": -0.11}, "gap_eV": {"r²SCAN+rVV10": 0.14, "HSE06-D3(BJ)": 0.37}, "dipole_e_Å": -0.37, "other_bonds_since_the_reactants": "Si11–Si39 formed"}, {"state": "intermediate 1", "is": "a minimum", "energy_eV": 0.05, "other_bonds_since_the_reactants": "Si11–Si39 formed, and Sb23–Si39 parted"}, {"state": "saddle 2", "is": "a saddle", "energy_eV": 0.83, "imaginary_wavenumber_per_cm": 90, "bonded_neighbours_Å": {"Sb23": "Si7 2.48, Si11 2.57, Si38 3.18", "Si11": "Si39 2.42, Si27 2.46, Si38 2.60, Si12 2.79, Sb23 2.57"}, "loewdin_charges_e": {"Sb23": 0.14, "Si11": 0.05, "mean of all atoms": 0.04}, "moments_muB": {"cell": 1.0, "Sb23": 0.3, "Si8": 0.26, "Si12": 0.18}, "gap_eV": {"r²SCAN+rVV10": 0.45, "HSE06-D3(BJ)": 0.67}, "dipole_e_Å": -0.22, "other_bonds_since_the_reactants": "Si11–Si38 and Si11–Si39 formed, and Sb23–Si39 parted"}, {"state": "intermediate 2", "is": "a minimum", "energy_eV": 0.57, "other_bonds_since_the_reactants": "Si11–Si38, Si11–Si39, Si12–Sb23 and Si12–Si39 formed, and Si11–Si12, Sb23–Si38 and Sb23–Si39 parted"}, {"state": "saddle 3", "is": "a saddle", "energy_eV": 0.62, "imaginary_wavenumber_per_cm": 186, "bonded_neighbours_Å": {"Sb23": "Si11 2.58, Si7 2.61, Si12 2.74", "Si11": "Si39 2.41, Si38 2.43, Si27 2.50, Sb23 2.58"}, "loewdin_charges_e": {"Sb23": 0.21, "Si11": 0.05, "mean of all atoms": 0.04}, "moments_muB": {"cell": 1.0, "Si7": 0.38, "Si12": 0.19, "Si8": -0.18}, "gap_eV": {"r²SCAN+rVV10": 0.18, "HSE06-D3(BJ)": 0.39}, "dipole_e_Å": -0.17, "other_bonds_since_the_reactants": "Si11–Si38, Si11–Si39 and Si12–Sb23 formed, and Si11–Si12, Sb23–Si38 and Sb23–Si39 parted"}, {"state": "intermediate 3", "is": "a minimum", "energy_eV": 0.42, "other_bonds_since_the_reactants": "Si11–Si38, Si11–Si39 and Si12–Sb23 formed, and Si11–Si12, Sb23–Si38 and Sb23–Si39 parted"}, {"state": "saddle 4", "is": "a saddle", "energy_eV": 0.69, "imaginary_wavenumber_per_cm": 107, "bonded_neighbours_Å": {"Sb23": "Si11 2.60, Si7 2.69, Si12 2.76", "Si11": "Si39 2.37, Si38 2.41, Si7 2.56, Si27 2.84, Sb23 2.60"}, "loewdin_charges_e": {"Sb23": 0.19, "Si11": 0.02, "mean of all atoms": 0.04}, "moments_muB": {"cell": 1.0, "Si3": 0.26, "Si15": 0.23, "Si12": 0.18}, "gap_eV": {"r²SCAN+rVV10": 0.21, "HSE06-D3(BJ)": 0.42}, "dipole_e_Å": -0.15, "other_bonds_since_the_reactants": "Si7–Si11, Si11–Si38, Si11–Si39 and Si12–Sb23 formed, and Si11–Si12, Sb23–Si38 and Sb23–Si39 parted"}, {"state": "the path's end", "is": "a minimum", "energy_eV": -1.24, "bonded_neighbours_Å": {"Sb23": "Si27 2.62, Si11 2.62, Si12 2.64", "Si11": "Si39 2.33, Si7 2.38, Si38 2.38, Sb23 2.62"}, "loewdin_charges_e": {"Sb23": 0.13, "Si11": 0.05, "mean of all atoms": 0.04}, "moments_muB": {"cell": 1.0, "Si12": 0.57}, "gap_eV": {"r²SCAN+rVV10": 0.61, "HSE06-D3(BJ)": 0.97}, "dipole_e_Å": -0.29, "other_bonds_since_the_reactants": "Si7–Si11, Si11–Si38, Si11–Si39, Si12–Sb23 and Sb23–Si27 formed, and Si7–Sb23, Si11–Si12, Si11–Si27, Sb23–Si38 and Sb23–Si39 parted"}]}, "structures": {"about": "Positions in Å of the reacting groups and the atoms that hold them, with the vacuum along +z. The slab is periodic in its plane, so two bonded atoms may be printed a cell apart. The minima and saddles are r²SCAN+rVV10's.", "the path's start": "Si7 8.43 3.64 15.47; Si11 8.80 7.88 14.60; Si12 11.01 7.70 15.28; Sb23 7.74 5.66 13.92; Si27 7.79 9.79 13.81; Si38 5.59 5.78 12.45; Si39 9.70 5.75 12.24", "saddle 1": "Si7 8.50 3.45 15.46; Si11 8.84 7.55 14.29; Si12 10.97 7.67 15.30; Sb23 7.32 5.54 14.48; Si27 7.84 9.59 13.70; Si38 5.63 5.72 12.47; Si39 9.63 5.94 12.40", "saddle 2": "Si7 8.53 3.60 14.97; Si11 7.91 6.86 13.83; Si12 10.43 7.56 14.80; Sb23 6.83 5.29 15.56; Si27 7.73 9.30 13.64; Si38 5.84 5.89 12.60; Si39 9.62 5.91 12.42", "saddle 3": "Si7 8.89 3.78 15.19; Si11 7.73 6.82 13.67; Si12 10.65 7.31 14.82; Sb23 8.47 6.21 16.06; Si27 7.70 9.31 13.57; Si38 5.77 5.90 12.57; Si39 9.59 5.95 12.41", "saddle 4": "Si7 8.53 4.16 14.73; Si11 7.84 6.39 13.68; Si12 11.22 7.39 15.34; Sb23 8.73 6.46 16.12; Si27 7.72 9.23 13.63; Si38 5.78 5.84 12.56; Si39 9.67 5.87 12.25", "the path's end": "Si7 8.27 3.84 15.22; Si11 7.80 5.68 13.79; Si12 10.77 7.69 14.97; Sb23 8.18 7.69 15.43; Si27 7.80 9.70 13.79; Si38 5.77 5.76 12.56; Si39 9.58 5.78 12.28"}, "notes_on_the_results": {"doubts": ["In at least one state a bare dimer is flat, with opposed spins, where the clean face's are buckled. ", "The program warned of the electronic state or energy of saddle 2 (unconfirmed state).", "The program warned of the electronic state or energy of saddle 4 (unconfirmed state)."]}, "run_times": ["r²SCAN+rVV10 relaxation in our DFT code, with the learned potential PET-MAD choosing the steps, 5 runs (144 atoms): 232 to 476 s each on 16 vCPUs (AMD EPYC).", "r²SCAN+rVV10 single point in our DFT code, with a search for lower electronic states, 14 runs (144 atoms): 113 to 582 s each on 16 vCPUs (AMD EPYC, Intel Xeon).", "search for the step's paths with the learned potential PET-MAD and D3(BJ) (144 atoms): 3,259 s on 16 vCPUs (Intel Xeon).", "r²SCAN+rVV10 search for saddles and their ends in our DFT code, with the learned potential PET-MAD choosing the steps (144 atoms): 8,632 s on 16 vCPUs (AMD EPYC).", "rev-vdW-DF2 single point in our DFT code, with a search for lower electronic states (144 atoms): 166 s on 16 vCPUs (AMD EPYC).", "RPBE single point in our DFT code, with a search for lower electronic states (144 atoms): 131 s on 16 vCPUs (AMD EPYC).", "HSE06-D3(BJ) single point in our DFT code, with a search for lower electronic states (144 atoms): 21 s on one H200.", "rev-vdW-DF2 single points on 5 structures in our DFT code, with a search for lower electronic states (144 atoms): 786 s on 16 vCPUs (AMD EPYC).", "RPBE single points on 5 structures in our DFT code, with a search for lower electronic states (144 atoms): 776 s on 16 vCPUs (AMD EPYC).", "HSE06-D3(BJ) single points on 5 structures in our DFT code, with a search for lower electronic states (144 atoms): 108 s on one H200.", "r²SCAN+rVV10 force constants by finite differences in our DFT code, 6 runs (144 atoms): 814 to 2,284 s each on 16 vCPUs (AMD EPYC, Intel Xeon)."]}